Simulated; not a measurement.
{"formula": "MgZr8", "space_group": "I4/mmm", "property": "plasma frequency and Fermi velocity", "method": {"name": "r²SCAN", "program": "The DFT code and BoltzTraP2 26.3.1", "known_error": "In our tests on 28 metals, its plasma frequencies missed the measured ones by 13% in the median and were mostly too high, most of all in the magnets Fe and FeSn, at 1.7 and 2.6 times the measured."}, "notes": ["BoltzTraP2 interpolated the bands from 1595 irreducible k-points. The sums over the Fermi surface are at 300 K, without spin–orbit coupling. The plasma frequency is Drude's, unscreened. All electrons are taken to have one mean free path λ, which isn't calculated. Correlations that make electrons heavier are left out."], "values": {"plasma_frequency_eV": 2.62, "rms_fermi_velocity_1e5_m_per_s": 2.46, "resistivity_times_mean_free_path_1e-16_ohm_m2": 19.5, "lowest_plasma_frequency_eV": 2.32, "highest_plasma_frequency_eV": 2.75, "resistivity_times_mean_free_path_along_best_axis_1e-16_ohm_m2": 18.0, "resistivity_times_mean_free_path_along_worst_axis_1e-16_ohm_m2": 23.1}, "structure": {"cell": {"a": 9.779, "c": 4.36}, "sites": [["Mg", "2a", 0, 0, 0], ["Zr", "8h", 0.3305, 0.3305, 0], ["Zr", "8i", 0.3352, 0, 0]], "relaxed_in": "r²SCAN", "starting_structure": "a calculated one from the Alexandria database"}, "ground_state": {"method": "r²SCAN", "program": "dft", "energy_above_hull_meV_per_atom": 58, "magnetic_order": "none"}, "notes_on_the_results": {"notes": ["The plasma frequency is 2.75 eV in the ab plane and 2.32 along c, with a root mean square of 2.62. On their own k-mesh, these sums have 1.00 states per eV and atom at the Fermi level.", "The resistivity times λ is 18.0 × 10⁻¹⁶ Ω m² in the ab plane and 23.1 along c, with a harmonic mean of 19.5."]}, "run_times": {"this_property": ["r²SCAN single point with band energies (9 atoms, 192 k-points, bands at 48 k-points): 19 s on 4 vCPUs (AMD EPYC).", "r²SCAN single point with band energies, 8 runs (9 atoms, 192 k-points): from 8 s (bands at 110 k-points) to 38 s (bands at 1,595 k-points) on 16 vCPUs (AMD EPYC), summing to 2.2 min.", "BoltzTraP2, band interpolation and Boltzmann transport, 5 runs (9 atoms, 10 bands): from 3 s (48 irreducible k-points) to 22 s (1,595 irreducible k-points) on 4 vCPUs (AMD EPYC), summing to 41 s.", "Together these used 39 vCPU-minutes."]}}